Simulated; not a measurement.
{"formula": "RbYZnSe3", "space_group": "Cmcm", "property": "band gap", "method": {"name": "HSE06, without phonons or spin–orbit coupling, but for the values that name the coupling", "program": "dft", "known_error": "In our tests on 150 semiconductors to which it gave 1 to 4 eV, HSE06 missed the measured gap by 0.3 eV on average, and was up to about 1 eV too narrow in ionic ones."}, "notes": ["In our tests on 16 gaps under 4 eV, HSE06 with the coupling was 0.2 eV narrower than measured on average, and it can be 1 eV narrower in an ionic crystal.", "Coordinates of k are in the reciprocal axes of the conventional cell."], "structure": {"cell": {"a": 4.117, "b": 15.002, "c": 10.884}, "sites": [["Rb", "4c", 0, 0.2565, 0.25], ["Y", "4a", 0, 0, 0], ["Zn", "4c", 0, 0.5398, 0.25], ["Se", "4c", 0, 0.9399, 0.25], ["Se", "8f", 0, 0.3749, 0.5609]], "relaxed_in": "r²SCAN+rVV10", "starting_structure": "a calculated one from the Alexandria database"}, "values": {"band_gap_eV": 3.05, "gap_type": "indirect", "valence_top_at": "Γ", "conduction_bottom_at": "zone-boundary point k = (0, 1, 0)", "least_direct_gap_eV": 3.08, "least_direct_gap_at": "Γ", "band_gap_with_spin_orbit_eV": 2.96}, "ground_state": {"method": "r²SCAN+rVV10", "program": "dft", "energy_above_hull_meV_per_atom": 0, "band_gap_eV": 2.54, "magnetic_order": "none"}, "notes_on_the_results": {"notes": ["The gap with spin–orbit coupling is HSE06's, less the 0.09 eV that the coupling takes from the gap in r²SCAN on this structure."]}, "run_times": {"this_property": ["HSE06 single point with band energies (12 atoms, 48 k-points, bands at 1 k-point): 29 s on 16 vCPUs (AMD EPYC).", "r²SCAN single point, 2 runs (12 atoms): 12 s (48 k-points) and 14 s (120 k-points) on 4 vCPUs (AMD EPYC).", "r²SCAN single point with band energies (12 atoms, 48 k-points, bands at 52 k-points): 11 s on 16 vCPUs (AMD EPYC).", "r²SCAN single point with band energies (12 atoms, 48 k-points, bands at 8 k-points): 10 s on 4 vCPUs (AMD EPYC).", "r²SCAN+SOC single point with band energies (12 atoms, 48 k-points, with a search for the band edges over many further k-points): 16 s on 16 vCPUs (AMD EPYC).", "Together these used 17 vCPU-minutes.", "Of these, the runs added for a study of the band edges with spin–orbit coupling (methods run: r²SCAN, r²SCAN+SOC) used 9.6 vCPU-minutes.", "A calculation may also rest on runs that weren't added for it."]}}